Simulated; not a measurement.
{"formula": "Sc6RhCu5", "space_group": "Cmmm", "property": "plasma frequency and Fermi velocity", "method": {"name": "r²SCAN", "program": "The DFT code and BoltzTraP2 26.3.1", "known_error": "In our tests on 28 metals, its plasma frequencies missed the measured ones by 13% in the median and were mostly too high, most of all in the magnets Fe and FeSn, at 1.7 and 2.6 times the measured."}, "notes": ["BoltzTraP2 interpolated the bands from 8700 irreducible k-points. The sums over the Fermi surface are at 300 K, without spin–orbit coupling. The plasma frequency is Drude's, unscreened. All electrons are taken to have one mean free path λ, which isn't calculated. Correlations that make electrons heavier are left out."], "values": {"plasma_frequency_eV": 4.5, "rms_fermi_velocity_1e5_m_per_s": 4.39, "resistivity_times_mean_free_path_1e-16_ohm_m2": 11.3, "lowest_plasma_frequency_eV": 4.2, "highest_plasma_frequency_eV": 4.91, "resistivity_times_mean_free_path_along_best_axis_1e-16_ohm_m2": 9.78, "resistivity_times_mean_free_path_along_worst_axis_1e-16_ohm_m2": 12.7}, "structure": {"cell": {"a": 4.58, "b": 13.767, "c": 6.433}, "sites": [["Sc", "4k", 0, 0, 0.2485], ["Sc", "8n", 0, 0.3342, 0.2498], ["Rh", "2b", 0.5, 0, 0], ["Cu", "2c", 0.5, 0, 0.5], ["Cu", "4i", 0, 0.166, 0], ["Cu", "4j", 0, 0.1644, 0.5]], "relaxed_in": "r²SCAN", "starting_structure": "a calculated one from the Alexandria database"}, "ground_state": {"method": "r²SCAN", "program": "dft", "energy_above_hull_meV_per_atom": 3, "magnetic_order": "none"}, "notes_on_the_results": {"notes": ["The plasma frequency is 4.91 eV along c, 4.36 along a and 4.20 along b, with a root mean square of 4.50. On their own k-mesh, these sums have 0.68 states per eV and atom at the Fermi level.", "The resistivity times λ is 9.78 × 10⁻¹⁶ Ω m² along c, 11.9 along a and 12.7 along b, with a harmonic mean of 11.3."]}, "run_times": {"this_property": ["r²SCAN single point with band energies, 24 runs (12 atoms, 216 k-points): from 10 s (bands at 80 k-points) to 48 s (bands at 870 k-points) on 16 vCPUs (AMD EPYC), summing to 12 min.", "BoltzTraP2, band interpolation and Boltzmann transport, 4 runs (12 atoms, 9 bands): from 5 s (80 irreducible k-points) to 13 s (1,197 irreducible k-points) on 4 vCPUs (AMD EPYC), summing to 34 s.", "BoltzTraP2, band interpolation and Boltzmann transport, 2 runs (12 atoms, 9 bands): 35 s (3,210 irreducible k-points) and 4.3 min (8,700 irreducible k-points) on 32 vCPUs (AMD EPYC).", "Together these used 5.7 vCPU-hours."]}}